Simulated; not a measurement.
{"fragment": "CH3CHCH2", "formula": "C3H6", "face": "Al₃Sc(111)", "about": "Part of a network of reactions for the thermal atomic layer deposition of Al3Sc on itself. The slab was cut from the crystal at rev-vdW-DF2's lattice (a = 4.094 Å), and is 7.3 Å thick, with its lowest 50% of atoms held and Al and Sc outermost. In rev-vdW-DF2 it had the lowest surface energy of 9 endings of 5 low-index faces that aren't polar, each in its smallest cell, at chemical potentials midway between those of the film's equilibria with its two neighbouring solids. In rev-vdW-DF2's tests of this slab with Cl, CO and an adatom, a finer k-mesh than the energies' moved an energy of adsorption by up to 0.03 eV (2.3%), a wider cell (where the site was the same) by 0.04 eV (2.8%), and more held layers by 0.11 eV (7.6%), where the percentages are of those energies' mean size.", "method": "Plane-wave PAW DFT. rev-vdW-DF2 made the structures and vibrations, from starts that learned potentials proposed, and r²SCAN+rVV10, optB88-vdW and RPBE are single points on those structures. optB88-vdW is close kin to rev-vdW-DF2, so their agreement shows little, and RPBE has no dispersion, so it binds large fragments too weakly. A star marks what is adsorbed. Each fragment is alone in its cell on a clean face, where a film that grows is crowded and rough. Energies are electronic, with no zero-point energy unless they say so. The slab is Al48Sc16, with its lowest 32 atoms held, in a cell of 1.16 nm² by 25 Å, with a dipole correction. Its k-mesh is 2×2 shifted for structures and 3×3 shifted for energies, which are extrapolated from a Gaussian smearing of 0.2 eV. Each energy had a search for lower electronic states. rev-vdW-DF2's also tested for a magnet, and the other methods have spin only where it found one. Free molecules and solids were relaxed in rev-vdW-DF2 too, in cells and meshes of their own, and each method has one cutoff for them and the slab. Atoms count as bonded within 1.22 times the sum of their covalent radii plus 0.1 Å, and hollows of different stacking aren't told apart. Wavenumbers are with the slab held still, so by the reduced mass the stretch of a bond to one of its atoms is too low, by up to about half where that atom is much the lighter.", "search": "The learned potential PET-MAD relaxed 112 starts, which were made by docking it at random sites. It then tried 64 changes to the lowest. Another learned potential relaxed 144 more starts. DFT relaxed 5 of the proposed structures.", "known_errors": ["Against 9 binding energies of H, O and small molecules on Ru, Rh and Ir, derived from measurements, the mean absolute error was 0.33 eV (29% of the mean size) in rev-vdW-DF2, 0.49 (43%) in r²SCAN+rVV10, 0.33 (29%) in optB88-vdW and 0.29 (25%) in RPBE. In rev-vdW-DF2, all of them were too strong. RPBE's error is mostly that of NH₃ and two alkanes, which it binds too weakly or not at all. In rev-vdW-DF2, 7 differences between them of over 0.2 eV (0.61 on average) were 25% off, and 100% had the right sign. So rev-vdW-DF2 missed our pass mark (0.2 eV and 25%, with differences under 50% off and 85% right in sign). Trends between faces are barely tested. No measured case had a halogen, a precursor or a large ligand, or was on Mo or a compound.", "A random 75 early fragments were searched again, about three times as hard and from another seed. In rev-vdW-DF2 that found a state over 0.1 eV lower (3% of a mean formation energy) in 6 of them, by at most 0.8 eV. The larger ones among them had had about 50 to 65 starts on PET-MAD, where later ones have 112."], "adsorption_energy_eV": {"reaction": "CH3CHCH2(g) → CH3CHCH2*", "rev-vdW-DF2": -0.87, "r²SCAN+rVV10": -1.0, "optB88-vdW": -0.86, "RPBE": 0.01, "range": "1.01 eV, 147% of their mean size (0.14 eV without RPBE)", "signs": "too near zero to tell"}, "formation_energy_eV": {"reaction": "3 CH4(g) → CH3CHCH2* + 3 H2(g)", "rev-vdW-DF2": 1.96, "r²SCAN+rVV10": 2.17, "optB88-vdW": 1.94, "RPBE": 3.05, "range": "1.11 eV, 49% of their mean size (0.23 eV without RPBE)", "signs": "agree"}, "desorption": {"about": "Whole, by detailed balance with an ideal gas, assuming that every collision sticks with no barrier, on 15 sites a nm². It may react sooner. The adsorbate's atoms vibrate harmonically on a rigid slab, with imaginary modes and those under 50 cm⁻¹ raised to that, which understates the entropy of what is loosely bound.", "°C": [200, 300, 400], "rev-vdW-DF2_zero_point_change_on_adsorbing_eV": 0.0, "free_energy_of_adsorption_at_10_Pa_eV": {"rev-vdW-DF2": [0.44, 0.71, 0.98], "r²SCAN+rVV10": [0.31, 0.58, 0.85], "optB88-vdW": [0.45, 0.72, 0.99]}, "log10_rate_constant_per_s": {"rev-vdW-DF2": [8.8, 10.3, 11.3], "r²SCAN+rVV10": [7.4, 9.2, 10.4], "optB88-vdW": [8.9, 10.4, 11.4], "range": [1.5, 1.2, 1.0]}, "unbound_at_this_structure_or_too_weakly_bound_for_a_rate_in": ["RPBE"]}, "in_rev-vdW-DF2": {"bonded": "C to 1 Al and 1 Sc (×2); H to 1 Sc", "bonds_to_the_slab_Å": {"C1–Al(s)": [2.13], "C1–Sc(s)": [2.45], "C4–Al(s)": [2.18], "C4–Sc(s)": [2.33], "H5–Sc(s)": [2.1]}, "own_bonds_Å": {"C1–H2": 1.1, "C1–H3": 1.1, "C1–C4": 1.53, "C4–H5": 1.13, "C4–C6": 1.53, "C6–H7": 1.1, "C6–H8": 1.1, "C6–H9": 1.1}, "bader_charge_e": -1.36, "bader_charges_e": {"C1": -0.7, "H2": 0.0, "H3": 0.02, "C4": -0.63, "H5": -0.08, "C6": 0.03, "H7": -0.0, "H8": 0.0, "H9": -0.0}, "work_function_eV": {"clean": 4.43, "with_it": 4.07}, "d_band_centre_of_the_bonded_atoms_when_clean_eV": 1.95, "largest_move_of_a_slab_atom_Å": 0.23, "wavenumbers_cm-1": "95 134 186 227 258 307 344 476 530 834 900 965 992 1054 1081 1157 1349 1364 1404 1428 1435 2618 2903 2905 2949 2969 2994", "poses_and_their_eV_above_it_on_the_structures_mesh": [["C to 1 Al and 1 Sc (×2); H to 1 Sc", 0.0], ["C to 1 Al and 1 Sc (×2); H to 1 Sc", 0.07], ["C to 1 Al and 1 Sc (×2); H to 1 Sc", 0.08]], "structure_Å": "C1 0.00 0.00 1.72; H2 0.32 0.86 2.33; H3 -0.95 -0.35 2.16; C4 0.96 -1.19 1.72; H5 2.04 -0.83 1.77; C6 0.86 -2.10 2.95; H7 -0.14 -2.55 3.02; H8 1.04 -1.52 3.87; H9 1.60 -2.92 2.91; Sc(s) 1.67 0.12 -0.07; Al(s) -1.20 0.28 -0.02; Al(s) 0.37 -2.44 0.04"}, "run_times": ["a search for a fragment's poses with the learned potential PET-MAD (73 atoms): 307 s on 16 vCPUs (AMD EPYC).", "relaxations with a learned potential, and not DFT (73 atoms): 11 s on one shared H100.", "rev-vdW-DF2 relaxation of a slab, 6 runs (64 to 73 atoms): 17 to 232 s each on 16 vCPUs (AMD EPYC, Intel Xeon).", "rev-vdW-DF2 single point on a slab, with a search for lower electronic states, 3 runs (64 to 73 atoms): 14 to 411 s each on 16 vCPUs (AMD EPYC, Intel Xeon).", "r²SCAN+rVV10 single point on a slab, with a search for lower electronic states, 2 runs (64 to 73 atoms): 59 to 74 s each on 16 vCPUs (AMD EPYC).", "optB88-vdW single point on a slab, with a search for lower electronic states, 2 runs (64 to 73 atoms): 23 s each on 16 vCPUs (AMD EPYC).", "RPBE single point on a slab, with a search for lower electronic states, 2 runs (64 to 73 atoms): 12 to 28 s each on 16 vCPUs (AMD EPYC, Intel Xeon).", "rev-vdW-DF2 force constants of an adsorbate by finite differences in the DFT code, 2 runs (73 atoms): 362 to 492 s each on 16 vCPUs (Intel Xeon)."]}